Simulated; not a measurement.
{"formula": "Nb4C2BiAs", "space_group": "P-6m2", "property": "plasma frequency and Fermi velocity", "method": {"name": "r²SCAN", "program": "The DFT code and BoltzTraP2 26.3.1", "known_error": "In our tests on 28 metals, its plasma frequencies missed the measured ones by 13% in the median and were mostly too high, most of all in the magnets Fe and FeSn, at 1.7 and 2.6 times the measured."}, "notes": ["BoltzTraP2 interpolated the bands from 375 irreducible k-points. The sums over the Fermi surface are at 300 K, without spin–orbit coupling. The plasma frequency is Drude's, unscreened. All electrons are taken to have one mean free path λ, which isn't calculated. Correlations that make electrons heavier are left out."], "values": {"plasma_frequency_eV": 4.39, "rms_fermi_velocity_1e5_m_per_s": 5.21, "resistivity_times_mean_free_path_1e-16_ohm_m2": 14.7, "lowest_plasma_frequency_eV": 4.34, "highest_plasma_frequency_eV": 4.49, "resistivity_times_mean_free_path_along_best_axis_1e-16_ohm_m2": 14.3, "resistivity_times_mean_free_path_along_worst_axis_1e-16_ohm_m2": 15.8}, "structure": {"cell": {"a": 3.364, "c": 12.689}, "sites": [["Nb", "2g", 0, 0, 0.356], ["Nb", "2h", "1/3", "2/3", 0.1828], ["C", "2i", "2/3", "1/3", 0.265], ["Bi", "1a", 0, 0, 0], ["As", "1d", "1/3", "2/3", 0.5]], "relaxed_in": "r²SCAN", "starting_structure": "a calculated one from the Open Quantum Materials Database"}, "ground_state": {"method": "r²SCAN", "program": "dft", "energy_above_hull_meV_per_atom": 84, "magnetic_order": "none"}, "notes_on_the_results": {"notes": ["The plasma frequency is 4.34 eV in the ab plane and 4.49 along c, with a root mean square of 4.39. On their own k-mesh, these sums have 0.42 states per eV and atom at the Fermi level.", "The resistivity times λ is 14.3 × 10⁻¹⁶ Ω m² in the ab plane and 15.8 along c, with a harmonic mean of 14.7."]}, "run_times": {"this_property": ["r²SCAN single point with band energies, 2 runs (8 atoms, 432 k-points): 14 s (bands at 72 k-points) and 29 s (bands at 168 k-points) on 4 vCPUs (Intel Xeon).", "r²SCAN single point with band energies, 3 runs (8 atoms, 432 k-points): from 11 s (bands at 375 k-points) to 32 s (bands at 320 k-points) on 16 vCPUs, summing to 60 s.", "BoltzTraP2, band interpolation and Boltzmann transport, 3 runs (8 atoms, 5 bands): from 7 s (72 irreducible k-points) to 7 s (375 irreducible k-points) on 4 vCPUs (Intel Xeon), summing to 21 s.", "Together these used 20 vCPU-minutes."]}}